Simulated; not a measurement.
{"material": "amorphous SiO₂/largely crystalline HfO₂ with an oxide layer of 75% B and 25% Hg", "family": "dipole layers between amorphous silica and largely crystalline hafnia", "design": {"dopant": "Hg", "codopant": "B", "share": 75}, "added_cations_1e14_per_cm2": {"B": 5.44, "Hg": 1.81}, "method": "Learned potentials made this structure. NEP89 quenched the two films, and PET-MAD relaxed them, and then, with every mass set to 25 u, melted the middle of the stack at 5000 K, held it at 3200 K for 4.5 ps, cooled it to 1400 K in 9 ps and then to 100 K, and relaxed it. r²SCAN at 500 eV (PAW, Γ point, dipole correction) then relaxed it for up to 12 steps, towards 0.12 eV/Å. Atoms tagged 0 stayed where the potentials put them, and those tagged 2 moved as one body. The undoped stacks' and crystalline oxides' values were calculated beforehand in the DFT code, with the same PAW files. A threshold shift is the vacuum step of a blank, which is the same stack with a layer of HfO₂, less this stack's.", "check_against_measurements": "This method missed its check: for six elements, differences between mean shifts were 0.32 V off, where 0.25 was allowed and predicting no change gives 0.44. That supports a large change's direction, and not its size. The other quantities are unchecked. No measured shift was compared for B. No measured shift was compared for Hg.", "limits": "There is no silicon channel, gate metal or fixed charge, and the layer was put at the interface by hand. The potentials have no explicit long-range electrostatics. PET-MAD's energies favour large dipoles more than r²SCAN's do, so it probably exaggerates differences between layers. The slab's free faces can set its gap. The melt's height is fixed by an assumed volume for each oxide, which the added thickness mostly repeats.", "note": "This is one small glass. Its step scatters from glass to glass by 0.6 to 1.2 V, depending on the layer, so only the mean of many is a prediction. A state's shares are as the DFT code divides it among the atoms, and another division would give other shares.", "zero_of_the_shifts": "The blank only adds HfO₂ to HfO₂, which should shift nothing, yet its vacuum step lies 0.26 ± 0.05 V from that of the stack with no layer, for an unknown cause. So the zero of these shifts is unsure by about that much, and those from the blank were mostly more negative than the measured ones.", "threshold_shift_of_all_cells_V": {"mean": -0.563, "standard_error": 0.1, "cells": 96, "mean_from_the_stack_with_no_layer": -0.303}, "left_out_of_the_mean_because": "the gap was under 0.2 eV", "r2SCAN": {"vacuum_step_hafnia_less_silica_eV": -1.89, "slab_gap_eV": 0.009, "highest_filled_state_shares": {"O": 0.91, "Si": 0.02, "Hf": 0.02, "B": 0.0, "Hg": 0.06}, "lowest_empty_state_shares": {"O": 0.89, "Si": 0.02, "Hf": 0.02, "B": 0.0, "Hg": 0.07}, "threshold_shift_V": 1.123, "largest_force_left_eV_per_angstrom": 0.18, "dopants": {"B": {"effective_coordination_number": 2.97, "oxygen_bond_angstrom": 1.365, "share_of_its_oxygens_on_Si": 0.25, "share_of_its_oxygens_on_Hf": 0.62}, "Hg": {"effective_coordination_number": 1.79, "oxygen_bond_angstrom": 2.259, "share_of_its_oxygens_on_Si": 0.25, "share_of_its_oxygens_on_Hf": 1.0}}, "Si_O_Si_bridges": 46, "oxygens_on_one_Si": 5, "O_O_bonds": 0}, "structure_from_the_learned_potentials": {"cell_angstrom": [10.5, 10.5, 29.0], "elements": "O Si Si O O Si Si O O Si O O O O O O Si Si O O O O O Si O O O O O Si O O Si Si Si O O O O O Si O Si O O Si O Si O O O O O O Si Si Si O Si O Si O O O O O Si Si Si O O O O O Hf O O O O O Hf O Hf O Hf O O O O Hf O O O O O Hf O Hf Hf O Hf O O Hf Hf O O O O Hf O O Hf O O Hf Hf O Hf Hf O Hf Hf O O O Hf O O O O Hf O Hf O O Hf Hf O O O O O O O O B B O O O B O Hg O O O B O O B B Hg", "tags": "1000100101101101111100110000111110100111001011001001100111001011001001112222122121212212112222211222212112121122122112121111112121122112221111111111111111111111111", "positions_angstrom": [[1.332, 4.954, 9.902], [0.858, 0.258, 6.639], [0.683, 7.931, 6.291], [0.767, 7.976, 7.921], [6.173, 6.514, 18.261], [5.648, 7.048, 6.546], [1.409, 3.101, 6.704], [4.332, 6.512, 13.093], [6.904, 7.275, 5.493], [2.768, 1.9, 12.09], [0.161, 9.626, 12.18], [8.52, 2.298, 8.166], [4.324, 2.039, 11.691], [5.452, 10.178, 11.564], [2.857, 6.079, 8.011], [2.446, 0.334, 12.372], [2.994, 6.736, 12.242], [5.75, 1.246, 11.566], [8.07, 9.691, 11.516], [1.911, 9.084, 10.272], [10.346, 3.455, 6.446], [1.143, 9.414, 5.757], [2.337, 2.951, 13.271], [9.512, 9.148, 11.126], [4.306, 6.373, 5.89], [8.108, 4.556, 6.945], [7.948, 8.412, 7.578], [8.141, 2.042, 5.693], [9.59, 7.523, 11.053], [7.734, 2.661, 9.575], [8.413, 5.363, 11.655], [2.38, 8.185, 12.629], [5.501, 7.426, 13.746], [8.178, 8.204, 5.957], [6.59, 8.974, 11.172], [1.36, 10.481, 8.162], [1.685, 6.778, 5.763], [1.845, 2.312, 10.806], [6.363, 9.44, 9.543], [8.566, 10.131, 15.805], [8.206, 0.493, 6.247], [6.148, 6.028, 7.694], [8.993, 3.909, 11.992], [6.993, 0.261, 7.342], [2.026, 5.515, 12.597], [1.752, 9.463, 11.866], [1.627, 2.932, 8.291], [8.802, 3.104, 6.77], [9.953, 9.593, 9.626], [5.395, 8.51, 7.275], [6.852, 3.969, 9.196], [8.915, 2.976, 10.658], [3.301, 6.695, 10.63], [9.749, 0.4, 6.761], [2.838, 5.842, 6.417], [2.033, 3.463, 9.725], [8.355, 6.576, 10.601], [6.988, 7.402, 10.6], [6.639, 9.308, 8.01], [1.596, 1.596, 6.071], [1.342, 4.268, 13.369], [2.412, 4.269, 6.131], [6.296, 8.261, 12.68], [6.65, 1.684, 10.267], [9.667, 7.594, 5.768], [8.064, 9.692, 5.252], [2.823, 5.614, 9.549], [0.899, 9.18, 9.012], [7.376, 5.182, 8.262], [8.51, 5.98, 9.093], [10.49, 3.911, 12.576], [3.549, 4.134, 9.674], [4.603, 6.514, 21.937], [4.273, 8.264, 23.748], [3.124, 10.014, 23.322], [7.081, 4.764, 23.701], [9.285, 6.376, 17.942], [9.526, 8.267, 23.745], [7.124, 10.018, 21.742], [1.077, 4.799, 14.887], [0.46, 1.264, 22.215], [4.589, 2.949, 18.875], [5.717, 4.764, 22.223], [5.435, 8.325, 20.172], [3.127, 3.014, 23.319], [1.829, 4.77, 23.698], [3.095, 5.078, 19.617], [7.13, 6.508, 21.74], [10.004, 9.994, 18.532], [8.278, 10.114, 19.68], [4.6, 3.014, 21.928], [4.599, 10.017, 21.937], [9.851, 6.518, 21.932], [1.828, 1.264, 23.688], [9.525, 4.77, 23.748], [1.405, 10.074, 19.552], [5.879, 4.848, 20.189], [8.38, 6.515, 23.325], [5.715, 1.267, 22.226], [9.523, 1.26, 23.743], [8.378, 3.016, 23.33], [6.838, 10.237, 18.315], [1.875, 3.018, 21.735], [6.642, 2.982, 19.518], [10.217, 5.68, 16.345], [7.13, 3.015, 21.743], [6.711, 2.591, 17.511], [9.851, 3.018, 21.939], [3.157, 0.669, 19.698], [10.462, 10.457, 16.61], [9.844, 10.015, 21.927], [7.084, 8.264, 23.693], [2.843, 2.94, 19.671], [1.875, 10.012, 21.734], [1.879, 6.514, 21.735], [9.954, 3.001, 19.155], [7.853, 6.328, 19.292], [4.269, 1.269, 23.747], [4.905, 10.114, 19.394], [3.127, 6.514, 23.323], [8.31, 4.264, 19.333], [7.058, 0.889, 16.451], [4.658, 6.487, 19.545], [5.567, 0.097, 15.477], [0.41, 4.711, 20.088], [0.515, 1.282, 20.163], [0.466, 4.769, 22.22], [4.794, 8.422, 14.816], [1.832, 8.266, 23.692], [1.436, 2.857, 18.382], [0.723, 8.229, 20.123], [8.378, 10.014, 23.324], [7.081, 1.269, 23.702], [1.495, 6.41, 19.376], [3.087, 7.653, 19.146], [4.271, 4.76, 23.742], [0.464, 8.268, 22.217], [5.713, 8.266, 22.223], [7.811, 8.025, 15.179], [5.859, 1.181, 20.213], [7.46, 2.144, 15.013], [9.966, 3.763, 16.918], [8.424, 1.714, 19.775], [4.184, 9.755, 17.628], [1.835, 10.073, 17.455], [0.328, 1.741, 15.634], [10.053, 2.456, 16.476], [3.094, 9.964, 16.869], [8.292, 8.172, 19.897], [8.72, 5.842, 15.068], [9.315, 1.636, 17.345], [8.849, 8.782, 15.555], [6.524, 1.598, 12.937], [5.193, 3.819, 16.638], [8.057, 3.378, 13.163], [3.244, 10.028, 15.528], [1.429, 6.148, 17.377], [4.594, 9.691, 15.237], [10.152, 8.489, 15.82], [6.447, 6.299, 14.477], [7.688, 6.671, 14.903], [7.344, 2.363, 13.688], [2.967, 4.939, 16.257]]}, "structure_after_r2SCAN": {"cell_angstrom": [10.5, 10.5, 29.0], "elements": "O Si Si O O Si Si O O Si O O O O O O Si Si O O O O O Si O O O O O Si O O Si Si Si O O O O O Si O Si O O Si O Si O O O O O O Si Si Si O Si O Si O O O O O Si Si Si O O O O O Hf O O O O O Hf O Hf O Hf O O O O Hf O O O O O Hf O Hf Hf O Hf O O Hf Hf O O O O Hf O O Hf O O Hf Hf O Hf Hf O Hf Hf O O O Hf O O O O Hf O Hf O O Hf Hf O O O O O O O O B B O O O B O Hg O O O B O O B B Hg", "tags": "1000100101101101111100110000111110100111001011001001100111001011001001112222122121212212112222211222212112121122122112121111112121122112221111111111111111111111111", "positions_angstrom": [[1.413, 4.924, 9.942], [0.858, 0.258, 6.639], [0.683, 7.931, 6.291], [0.767, 7.976, 7.921], [6.243, 5.665, 18.441], [5.648, 7.048, 6.546], [1.409, 3.101, 6.704], [4.437, 6.345, 13.087], [6.904, 7.275, 5.493], [2.832, 1.823, 12.032], [0.259, 9.462, 12.23], [8.52, 2.298, 8.166], [4.392, 1.986, 11.66], [5.552, 10.148, 11.54], [2.857, 6.079, 8.011], [2.515, 0.266, 12.331], [3.111, 6.657, 12.237], [5.824, 1.244, 11.587], [8.14, 9.568, 11.597], [1.945, 9.035, 10.25], [10.346, 3.455, 6.446], [1.143, 9.414, 5.757], [2.421, 2.874, 13.214], [9.586, 9.01, 11.202], [4.306, 6.373, 5.89], [8.108, 4.556, 6.945], [7.948, 8.412, 7.578], [8.141, 2.042, 5.693], [9.596, 7.381, 11.165], [7.756, 2.669, 9.573], [8.362, 5.204, 11.777], [2.563, 8.138, 12.609], [5.659, 7.157, 13.749], [8.178, 8.204, 5.957], [6.665, 8.918, 11.219], [1.36, 10.481, 8.162], [1.685, 6.778, 5.763], [1.925, 2.256, 10.759], [6.439, 9.275, 9.583], [8.803, 9.521, 15.974], [8.206, 0.493, 6.247], [6.148, 6.028, 7.694], [9.047, 3.763, 12.067], [6.993, 0.261, 7.342], [2.085, 5.491, 12.618], [1.845, 9.375, 11.852], [1.627, 2.932, 8.291], [8.802, 3.104, 6.77], [9.965, 9.491, 9.702], [5.395, 8.51, 7.275], [6.852, 3.969, 9.196], [8.931, 2.944, 10.669], [3.42, 6.624, 10.632], [9.749, 0.4, 6.761], [2.838, 5.842, 6.417], [2.101, 3.437, 9.703], [8.376, 6.425, 10.726], [6.99, 7.283, 10.789], [6.639, 9.308, 8.01], [1.596, 1.596, 6.071], [1.441, 4.191, 13.314], [2.412, 4.269, 6.131], [6.216, 8.24, 12.7], [6.708, 1.655, 10.286], [9.667, 7.594, 5.768], [8.064, 9.692, 5.252], [2.888, 5.581, 9.534], [0.899, 9.18, 9.012], [7.376, 5.182, 8.262], [8.47, 5.966, 9.175], [10.574, 3.893, 12.531], [3.616, 4.098, 9.621], [4.797, 5.673, 22.128], [4.466, 7.423, 23.939], [3.318, 9.173, 23.513], [7.275, 3.923, 23.893], [9.196, 5.621, 17.976], [9.72, 7.426, 23.936], [7.318, 9.177, 21.933], [1.242, 4.547, 14.892], [0.654, 0.423, 22.406], [4.734, 2.018, 19.09], [5.911, 3.922, 22.414], [5.627, 7.506, 20.343], [3.321, 2.173, 23.51], [2.023, 3.929, 23.889], [3.283, 4.18, 19.795], [7.324, 5.667, 21.931], [10.2, 9.28, 18.746], [8.451, 9.271, 19.846], [4.794, 2.173, 22.12], [4.792, 9.176, 22.128], [10.045, 5.677, 22.123], [2.022, 0.423, 23.879], [9.719, 3.929, 23.939], [1.606, 9.213, 19.756], [6.084, 3.998, 20.358], [8.574, 5.674, 23.516], [5.909, 0.426, 22.418], [9.717, 0.419, 23.934], [8.572, 2.174, 23.521], [7.051, 9.516, 18.452], [2.069, 2.177, 21.927], [6.88, 2.169, 19.74], [10.287, 5.089, 16.439], [7.324, 2.174, 21.935], [6.9, 1.978, 17.696], [10.045, 2.177, 22.131], [3.378, -0.192, 19.841], [10.692, 9.765, 16.836], [10.038, 9.174, 22.118], [7.278, 7.423, 23.885], [2.906, 2.055, 19.886], [2.069, 9.17, 21.926], [2.073, 5.673, 21.926], [10.142, 2.16, 19.394], [7.947, 5.49, 19.45], [4.463, 0.428, 23.939], [5.156, 9.27, 19.495], [3.321, 5.672, 23.514], [8.544, 3.448, 19.53], [7.374, 0.393, 16.561], [4.793, 5.647, 19.774], [5.741, -0.301, 15.766], [0.632, 3.843, 20.281], [0.813, 0.507, 20.351], [0.66, 3.928, 22.412], [5.148, 8.013, 15.011], [2.025, 7.425, 23.883], [1.587, 2.055, 18.508], [0.878, 7.391, 20.298], [8.572, 9.173, 23.515], [7.275, 0.428, 23.894], [1.67, 5.57, 19.568], [3.246, 6.804, 19.369], [4.465, 3.919, 23.934], [0.658, 7.427, 22.408], [5.907, 7.425, 22.414], [8.25, 7.624, 14.724], [6.037, 0.38, 20.38], [7.749, 1.544, 15.023], [10.244, 3.138, 16.798], [8.631, 0.879, 19.972], [4.363, 8.802, 17.784], [2.031, 9.244, 17.658], [0.63, 0.992, 15.837], [10.352, 1.805, 16.594], [3.286, 9.175, 17.066], [8.459, 7.329, 20.032], [8.857, 5.356, 15.067], [9.557, 1.046, 17.516], [9.15, 8.248, 15.494], [6.539, 1.534, 12.999], [5.162, 3.072, 17.007], [8.31, 3.031, 13.282], [3.46, 9.485, 15.757], [1.44, 5.411, 17.614], [4.827, 9.247, 15.486], [10.383, 7.867, 15.925], [6.712, 5.994, 14.184], [7.974, 6.265, 14.655], [7.544, 2.023, 13.77], [2.95, 4.049, 16.171]]}, "run_times": ["melt and quench of 2 cells with the learned potential PET-MAD, 64 runs (163 atoms): 2,008 to 6,392 s each on 4 vCPUs (AMD EPYC, Intel Xeon).", "r²SCAN relaxation, 120 runs (163 atoms): 135 to 1,587 s each on 16 vCPUs (AMD EPYC, Intel Xeon).", "HSE06 single point, 3 runs (163 atoms): 745 to 1,022 s each on 16 vCPUs (Intel Xeon)."]}